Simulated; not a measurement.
{"formula": "LiAl3", "space_group": "Pm-3m", "property": "the elastic constants, and the bulk, shear and Young's moduli", "method": {"name": "small strains, starting from the crystal as relaxed in r²SCAN+rVV10", "program": "our DFT code", "run_in": "r²SCAN+rVV10", "as_run": ["Our DFT code strained the relaxed crystal, in r²SCAN+rVV10."], "in_general": "The cell is strained slightly along each independent direction, its atoms are relaxed, and the elastic constants are read from the stresses, in the ground state's own method and magnetic order. The moduli are Hill's means for a dense polycrystal at 0 K. They say how a perfect crystal gives at first, and nothing of when it yields or breaks. Our DFT code, VASP or ABINIT gives the forces and stresses, and our own scripts fit the constants to them. Outside our DFT code they also relax the atoms, and they correct VASP's stress for its cutoff."}, "notes": ["Our DFT code strained the relaxed crystal, in r²SCAN+rVV10."], "values": {"bulk_modulus_in_GPa": 71, "shear_modulus_in_GPa": 50, "Young's_modulus_in_GPa": 122}, "structure": {"cell": {"a": 3.996}, "sites": [["Li", "1a", 0, 0, 0], ["Al", "3c", 0, 0.5, 0.5]], "relaxed_in": "r²SCAN+rVV10", "starting_structure": "a calculated one from the Materials Project"}, "notes_on_the_results": {"notes": ["Elastic constants in GPa (atoms relaxed under strains of about 2%): C₁₁ = 148, C₁₂ = 32.1, C₄₄ = 46.1.", "A polycrystal, by Hill's mean: bulk modulus 70.6 GPa, shear modulus 50.5 GPa, Young's modulus 122 GPa, Poisson's ratio 0.21."]}, "run_times": {"this_calculation": ["Our DFT code, r²SCAN+rVV10 relaxation in a fixed cell for the elastic constants, 2 runs (4 atoms, 19×19×19 k-mesh, 1 step): 6 to 7 s each on 16 vCPUs (AMD EPYC)."]}}